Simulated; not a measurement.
{"step": "TaCp(CO)* → Ta(CO)* + (Cp)*", "abbreviations": {"Cp": "cyclopentadienyl, C5H5"}, "face": "TaSi₂(10-12)", "about": "Part of a network of reactions for the thermal atomic layer deposition of TaSi2 on itself. The slab was cut from the crystal at rev-vdW-DF2's lattice (a = 4.800, c = 6.586 Å), and is 7.6 Å thick, with its lowest 52% of atoms held and Si outermost. In rev-vdW-DF2 it had the lowest surface energy of 24 endings of 6 low-index faces that aren't polar, each in its smallest cell, at chemical potentials midway between those of the film's equilibria with its two neighbouring solids. In rev-vdW-DF2's tests of this slab with Cl, CO and an adatom, a finer k-mesh than the energies' moved an energy of adsorption by up to 0.009 eV (0.6%), a wider cell (where the site was the same) by 0.01 eV (0.7%), and more held layers by 0.06 eV (3.8%), where the percentages are of those energies' mean size.", "method": "Plane-wave PAW DFT in our DFT code. rev-vdW-DF2 made the structures and vibrations, from starts that learned potentials proposed, and r²SCAN+rVV10, optB88-vdW and RPBE are single points on those structures. optB88-vdW is close kin to rev-vdW-DF2, so their agreement shows little, and RPBE has no dispersion, so it binds large fragments too weakly. A star marks what is adsorbed. Each fragment is alone in its cell on a clean face, where a film that grows is crowded and rough. Energies are electronic, with no zero-point energy unless they say so. The slab is Ta27Si60, with its lowest 45 atoms held, in a cell of 1.53 nm² by 25 Å, with a dipole correction. Its k-mesh is 2×2 shifted for structures and 3×3 shifted for energies, which are extrapolated from a Gaussian smearing of 0.2 eV. Each energy had a search for lower electronic states. rev-vdW-DF2's also tested for a magnet, and the other methods have spin only where it found one. Wavenumbers are with the slab held still, so by the reduced mass the stretch of a bond to one of its atoms is too low, by up to about half where that atom is much the lighter. Reactants and products are each at their lowest found, and apart, from runs that aren't among those timed here. Atoms count as bonded within 1.22 times the sum of their covalent radii plus 0.1 Å, and hollows of different stacking aren't told apart.", "search": "The learned potential PET-MAD began 96 scans, and refined the lowest, which it also tried at 72 other places. Another learned potential climbed from 32 copies of the lowest tops. DFT tried 3 of the lowest paths, and a lower one may exist. Moves between sites and conformers are taken to be faster than the step. One calculator jumped between all these structures, which is the likely cause of any warning on its trajectory's energy. This is a second and harder search, whose top is given in place of the first one's.", "known_errors": ["Against 15 barriers of small molecules on Ru, Rh, Ir and NiAl, derived from measurements (three are those of functionals that match molecular beams, one of them RPBE), the mean absolute error was 0.41 eV (46% of the mean size) in rev-vdW-DF2, 0.50 (55%) in r²SCAN+rVV10, 0.35 (39%) in optB88-vdW and 0.16 (18%) in RPBE. On average rev-vdW-DF2 put the 7 from the gas 0.56 eV (77%) too low, the 5 splittings on the surface 0.29 eV (31%) too low and the 3 recombinations 0.28 eV (22%) too high. In rev-vdW-DF2, 29 differences between them of over 0.2 eV (0.87 on average) were 58% off, and 86% had the right sign. So rev-vdW-DF2 missed our pass mark (0.2 eV and 25%, with differences under 50% off and 85% right in sign). RPBE met it. Trends between faces are barely tested. No measured case had a halogen, a precursor or a large ligand, or was on Mo or a silicide.", "In all 26 whole reactions that were checked against tabulated enthalpies (of metal halides, carbonyls and RuO₄), all four methods put the way from the gaseous precursor to the film too far uphill, by a mean 1.6 to 1.9 eV a molecule (47% to 57% of the mean size). Their spread doesn't show this error, and how it's shared among the steps is unknown.", "A random 162 steps were searched again on PET-MAD alone, about three times as hard and from another seed. In rev-vdW-DF2 its top was over 0.1 eV lower (about 14% of a typical barrier) in 24, and that much higher in 11. Only 10 of the lower ones were converged saddles that lead to the products, and those were at most 0.5 eV lower.", "As a test of the program alone, VASP made r²SCAN+rVV10 single points on the same structures for 1099 steps of smaller fragments without spin. Its barriers differed from our DFT code's by a mean 0.004 eV (0.6% of their mean size), and by at most 0.03."], "outcome": "The top is a saddle that was converged on DFT's forces, with a negative curvature along its mode. DFT relaxations from its two sides gave the structures before and after it. Those could stop at 0.05 eV/Å, so either may be a shelf and no true minimum.", "top_above_the_reactants_eV": {"rev-vdW-DF2": 2.74, "r²SCAN+rVV10": 2.95, "optB88-vdW": 2.7, "RPBE": 2.26, "range": "0.69 eV, 26% of their mean size (0.25 eV without RPBE)"}, "reaction_energy_eV": {"rev-vdW-DF2": 1.46, "r²SCAN+rVV10": 1.47, "optB88-vdW": 1.54, "RPBE": 1.27, "range": "0.27 eV, 19% of their mean size (0.08 eV without RPBE)", "signs": "agree"}, "rates": {"about": "By transition-state theory, at kT/h over the highest in free energy of the top and the two sides, with no tunnelling, diffusion or count of equivalent paths. Where two fragments meet, a constant is per site, and is to be multiplied by both coverages. The adsorbate's atoms vibrate harmonically on a rigid slab, with imaginary modes and those under 50 cm⁻¹ raised to that, which understates the entropy of what is loosely bound.", "°C": [200, 300, 400], "forward": {"rev-vdW-DF2_zero_point_change_to_the_top_eV": -0.07, "rev-vdW-DF2_prefactor_over_the_top_at_300_°C_per_s": "1.4e+14", "log10_rate_constant_per_s": {"rev-vdW-DF2": [-14.3, -9.3, -5.7], "r²SCAN+rVV10": [-16.7, -11.2, -7.4], "optB88-vdW": [-14.0, -9.0, -5.5], "RPBE": [-9.2, -5.1, -2.1], "range": [7.5, 6.1, 5.3], "range_without_RPBE": [2.7, 2.2, 1.9]}}, "backward": {"rev-vdW-DF2_zero_point_change_to_the_top_eV": -0.01, "rev-vdW-DF2_prefactor_over_the_top_at_300_°C_per_s": "1.0e+14", "log10_rate_constant_per_s": {"rev-vdW-DF2": [0.6, 3.0, 4.7], "r²SCAN+rVV10": [-1.7, 1.1, 3.0], "optB88-vdW": [1.8, 4.0, 5.5], "RPBE": [3.6, 5.5, 6.8], "range": [5.3, 4.4, 3.8], "range_without_RPBE": [3.5, 2.9, 2.5]}}}, "in_rev-vdW-DF2": {"apart": {"TaCp(CO)*": "Ta to 3 Si and 2 Ta; C to 1 Si and 2 Ta; O to 1 Ta", "Ta(CO)*": "Ta to 3 Si and 3 Ta; C to 1 Si and 2 Ta", "(Cp)*": "C to 1 Ta (×2); C to 1 Si"}, "along_the_path": {"before": {"eV_against_the_top_on_the_structures_mesh": -2.02, "parting_Ta1–C2_Å": 2.38, "bonded": "Ta to 3 Si and 2 Ta"}, "top": {"eV_against_the_top_on_the_structures_mesh": 0.0, "parting_Ta1–C2_Å": 3.4, "bonded": "Ta to 3 Si and 2 Ta; C to 1 Si; C to 1 Ta"}, "after": {"eV_against_the_top_on_the_structures_mesh": -0.09, "parting_Ta1–C2_Å": 3.8, "bonded": "Ta to 3 Si and 2 Ta; C to 1 Si; C to 1 Ta"}}, "at_the_top": {"bonds_to_the_slab_Å": {"Ta1–Si(s)": [2.64, 2.69, 2.75], "Ta1–Ta(s)": [2.69, 2.76], "C4–Si(s)": [2.03], "C6–Ta(s)": [2.79]}, "own_bonds_Å": {"C2–C4": 1.45, "C4–C6": 1.49, "C6–C8": 1.4, "C2–C10": 1.38, "C8–C10": 1.43, "Ta1–C12": 2.09, "C12–O13": 1.17}, "bader_charge_e": -0.22, "bader_charges_e": {"Ta1": 0.8, "C2": -0.06, "C4": -0.47, "C6": -0.17, "C8": -0.04, "C10": -0.02, "C12": 0.61, "O13": -1.12}, "work_function_eV": {"clean": 4.94, "with_it": 4.48}, "d_band_centre_of_the_bonded_atoms_when_clean_eV": 0.6, "largest_move_of_a_slab_atom_Å": 0.25, "wavenumbers_cm-1": "42i 53 67 74 87 90 106 122 139 209 283 349 396 453 565 598 647 736 790 802 836 854 894 941 983 1044 1053 1087 1219 1278 1367 1381 1473 1871 3003 3033 3112 3125 3132", "structure_Å": "Ta1 0.00 0.00 0.63; C2 -2.33 1.68 2.45; H3 -1.44 1.07 2.67; C4 -3.59 1.15 1.97; H5 -3.95 0.18 2.31; C6 -4.51 2.32 1.96; H7 -5.59 2.24 2.01; C8 -3.76 3.45 2.32; H9 -4.16 4.45 2.47; C10 -2.42 3.05 2.59; H11 -1.61 3.73 2.88; C12 0.73 -1.47 1.92; O13 1.13 -2.24 2.70; Ta(s) -1.57 -0.08 -1.64; Ta(s) 1.50 -1.26 -1.23; Si(s) -0.60 2.37 -0.64; Si(s) -0.92 -2.32 -0.23; Si(s) 2.20 1.24 -0.29; Si(s) -3.42 0.92 -0.04; Ta(s) -4.98 2.99 -0.70"}}, "doubts": ["Some of these results are doubtful; see the notes after them."], "notes_on_the_results": {"doubts": ["TaCp(CO)* moves an atom of the slab by 0.97 Å, so it doesn't simply lie on the face as that was cut.", "Ta(CO)* moves an atom of the slab by 1.29 Å, so it doesn't simply lie on the face as that was cut."]}, "run_times": ["a search for a fragment's poses with the learned potential PET-MAD (100 atoms): 3,465 s on 16 vCPUs (Intel Xeon 6975P-C).", "a search for a step's saddles with the learned potential PET-MAD (100 atoms): 3,368 s on 16 vCPUs (Intel Xeon 6975P-C).", "rev-vdW-DF2 search for a saddle and its ends in our DFT code, with the learned potential PET-MAD choosing the steps, 2 runs (100 atoms): 1,249 to 5,128 s each on 16 vCPUs (Intel Xeon 6975P-C).", "rev-vdW-DF2 relaxation of a slab in our DFT code (87 atoms): 36 s on 16 vCPUs (AMD EPYC).", "rev-vdW-DF2 single point on a slab in our DFT code, with a search for lower electronic states, 3 runs (87 to 100 atoms): 24 to 760 s each on 16 vCPUs (AMD EPYC, AMD EPYC 9755).", "r²SCAN+rVV10 single point on a slab in our DFT code, with a search for lower electronic states, 2 runs (87 to 100 atoms): 135 to 420 s each on 16 vCPUs (AMD EPYC, AMD EPYC 9755).", "optB88-vdW single point on a slab in our DFT code, with a search for lower electronic states, 2 runs (87 to 100 atoms): 43 to 169 s each on 16 vCPUs (AMD EPYC, AMD EPYC 9755).", "RPBE single point on a slab in our DFT code, with a search for lower electronic states, 2 runs (87 to 100 atoms): 48 to 120 s each on 16 vCPUs (AMD EPYC, AMD EPYC 9755).", "searches for saddles and their ends with a learned potential, and not DFT (100 atoms): 54 s on one shared H100.", "rev-vdW-DF2 force constants of an adsorbate by finite differences in our DFT code, 3 runs (100 atoms): 1,047 to 1,151 s each on 16 vCPUs (AMD EPYC 9755)."]}